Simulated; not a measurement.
{"formula": "PtSiSb", "space_group": "P2_1/c", "property": "Mössbauer parameters", "of": {"nucleus": "121Sb"}, "method": {"name": "r²SCAN", "program": "dft", "known_error": "In our tests its isomer shifts missed 16 measured ones by 0.5 mm/s on average, and its quadrupole couplings missed 83 measured ones of various elements, three of them Sb's, by 10% in the median."}, "notes": ["The parameters are for atoms at rest. Velocities are for the γ ray of 37.13 keV. The coupling is eQVzz, for the ground level's tabulated quadrupole moment Q of −543 mb (Stone, IAEA, INDC(NDS)-0833, 2021).", "The isomer shift is against InSb, from the density at the nucleus by a straight line that is fitted to the measured shifts of 16 sites. In our tests that line put InSb itself at +0.47 mm/s, and not at zero. How well it ranks similar crystals hasn't been tested.", "Spin–orbit coupling is left out, which can move the gradients at and beside Pt and Sb. In our tests it moved some heavy elements' by next to nothing, and Bi's in Bi₂Se₃ by over half.", "Where the asymmetry is near 1, the signs and Vzz's axis say little."], "caution": "The crystal's structure or ground state is in some doubt; see the notes after the results.", "structure": {"cell": {"a": 6.414, "b": 6.357, "c": 6.422, "beta": 115.39}, "sites": [["Pt", "4e", 0.212, 0.0159, 0.211], ["Si", "4e", 0.151, 0.1398, 0.8311], ["Sb", "4e", 0.3385, 0.6217, 0.1473]], "relaxed_in": "r²SCAN", "starting_structure": "a calculated one from the Alexandria database"}, "values": {"sites": {"Sb": {"isomer_shift_mm_per_s": -0.14, "quadrupole_coupling_mm_per_s": 4.94, "Vzz_1e21_V_per_m2": -11.3, "asymmetry": 0.93, "Vzz_axis": "at 18° to its shortest bond (to Si)"}}}, "ground_state": {"method": "r²SCAN", "program": "dft", "energy_above_hull_meV_per_atom": 9, "magnetic_order": "none"}, "notes_on_the_results": {"notes": ["By Löwdin's projections, Sb's valence shell holds 1.66 s and 3.29 p electrons, of which the p orbital along the axis of Vzz holds 1.10 electrons, and the two across it 1.09 each on average. These counts move charge from anions to cations, so they compare only between sites with like neighbours, and to about 0.03 electron. In our tests an imbalance of under 0.2 electron followed the gradient poorly. In a few test crystals an s electron was worth about −19 mm/s of shift, and a p electron +1.", "The remaining notes are on the crystal's structure and ground state.", "The crystal lies 9 meV per atom above another structure of this formula, a measured one (COD 1536208) in space group Pbca.", "Without spin–orbit coupling, a narrow gap in r²SCAN of a compound of Sb, Te, Hg or Tl can be too wide as well as too narrow."]}, "run_times": {"this_property": ["r²SCAN single point with electric field gradients (12 atoms, 180 k-points): 21 s on 4 vCPUs (AMD EPYC).", "r²SCAN single point (12 atoms, 180 k-points): 33 s on 4 vCPUs (AMD EPYC).", "Together these used 3.6 vCPU-minutes."]}}